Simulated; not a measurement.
{"formula": "CeYAsO2", "space_group": "I4mm", "property": "core-level shift in X-ray photoemission", "of": {"line": "As 3d", "reference": "arsenic, in space group 166"}, "method": {"name": "r²SCAN without spin–orbit coupling, with a core electron taken out of one atom in a supercell of 45 atoms, and the valence electrons relaxed (ΔSCF). Our own script subtracts the reference crystal's result", "program": "VASP 6.6.1", "known_error": "In our tests on 16 lines of oxides with a gap, 11 shifts were 0.4 to 1.5 eV above the measured ones, by 1.1 on average, and the others, which were Ti's and those of the narrow-gap Bi₂O₂Se, were up to 0.8 below them."}, "notes": ["Counted from the valence band's top, as the known error's measurements of such crystals are too, a shift tells as much of that top as of the atom's charge. Counted from the Fermi level, as most spectra are, the line would lie higher by up to that top's real distance from the conduction band. The top is r²SCAN's, whose error differs between kinds of state, so a small shift between two crystals with unlike tops may be the functional's.", "The f states of Ce are treated as ordinary bands, without spin–orbit coupling or a correction for their correlation. If they lie at the valence band's top, the energy, which is counted from there, is less sure than usual.", "A positive shift is a higher binding energy than the reference's. The initial-state part is from the level's depth in the ground state, and the screening part is positive where the hole is screened less well than in the reference. Satellites, vibrations and surfaces are left out.", "The level's depth is from the crystal's own cell, and the screening part from two runs of the supercell with the same settings, with the hole and without. There the hole's atom is a species of its own, and the others may have softer PAW files.", "The reference was calculated at its measured structure."], "caution": "Some of these results are doubtful; see the notes after them.", "values": {"binding_energy_from_the_valence_band_top_eV": 39.13, "binding_energy_shift_eV": -2.57, "initial_state_part_eV": -2.34, "screening_part_eV": -0.23, "counted_from": "the valence band's top", "reference_counted_from": "the Fermi level"}, "structure": {"cell": {"a": 3.824, "c": 12.193}, "sites": [["Ce", "2a", 0, 0, 0], ["Y", "2a", 0, 0, 0.3023], ["As", "2a", 0, 0, 0.6466], ["O", "4b", 0, 0.5, 0.3991]], "relaxed_in": "r²SCAN", "starting_structure": "a calculated one from the Alexandria database"}, "ground_state": {"method": "r²SCAN", "program": "our DFT code", "energy_above_hull_meV_per_atom": 55, "magnetic_order": "none"}, "notes_on_the_results": {"notes": ["The permittivity couldn't be calculated, so the supercell is left charged, with no correction for that. The energies may be too low by 0.1 to 0.3 eV.", "In the supercell of the reference, arsenic, the hole raises the Fermi level by 0.2 eV, so these energies may all be too low by up to that much.", "The remaining notes are on the crystal's structure and ground state.", "In r²SCAN, a gap as narrow as this crystal's is often half the real one, or less."]}, "run_times": {"this_property": ["Our DFT code, r²SCAN DFPT permittivity and Born charges with their ground state (5 atoms, 400 k-points, 800-point k-mesh for the field's response in a reduced basis, 5,200-point k-mesh for the sum of the electric susceptibility): 1.7 min on 16 vCPUs (AMD EPYC).", "Its runs, timed or not, include those on its reference."]}}